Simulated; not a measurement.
{"material": "amorphous ZrO₂ on InP", "family": "amorphous insulators on silicon, germanium and other cubic channels", "design": {"channel": "InP", "host": "Zr", "guest": null, "share": 0.3, "nitrogen": 0}, "what": "band alignment of amorphous ZrO₂ and InP(001), as the mean of 10 stacks", "method": "A stack is periodic, with two abrupt interfaces on InP(001), and has no native oxide, interlayer, hydrogen or fixed charge. Both of the channel's faces end in In. The insulator has just enough extra anions to take the electrons of the faces' cut bonds. The insulator was melted and quenched between the faces by the learned potential PET-MAD, with every mass set to 25 u, under restraints that keep the channel whole, its back bonds free of anions, the anions apart and the film unpolarised. Then r²SCAN relaxed it for up to about eight steps at one k-point, with the channel's inner planes held, and lined up the two sides by the potentials at their atoms. The insulator's edges are medians over 6 cells of the glass alone, which PET-MAD quenched and r²SCAN relaxed. They are from PBE0 with 1/ε∞ of exact exchange, in one snapshot of PET-MAD's zero-point and 300 K vibrations. The channel's edges are HSE06's at r²SCAN's lattice, with the valence edge raised as spin–orbit coupling raises r²SCAN's. The code is our DFT code, but for the channel's lattice and spin–orbit shift and the glass's ε∞, which are VASP's. The optical permittivity is from r²SCAN in VASP.", "check_against_measurements": {"summary": "This method failed its check, against internal photoemission from one group on 12 channels and photoemission from seven groups on silicon. Between channels, a change in the insulator's conduction edge over the channel's valence edge was 0.68 eV off (root mean square), where 0.5 was allowed and predicting no change gives 0.70. A change of insulator was 0.69 eV off for electrons, against 0.64, and 0.87 for holes, against 0.92. Without silica, both were about twice as far off as predicting no change. Against internal photoemission, the conduction edges of insulators other than silica lay 0.5 eV too low on silicon, on average, and 0.5 eV too high on germanium. Barriers for holes were 0.7 eV too high on average, and Al₂O₃'s and HfO₂'s on silicon 0.9 to 2.3 eV too high. Nine of the alloy channels weren't compared, SiGe among them. The channel's gap, which the barrier for electrons subtracts, is unchecked, as are the density, the permittivity and the bonds.", "properties": {}}, "caveats": ["The potential feels no long-range field, and it sets where the ions near the interface end up, and so the interface's dipole. Melting eight pairs again in r²SCAN moved their mean barriers by up to 0.7 eV, and the standard errors leave that out.", "A stack has a gap if r²SCAN gives it over 0.3 eV at its one k-point. The others are averaged in, and the mean is unsound if they are the majority.", "By our own rule, a cell is partly crystallised if its cations' strongest Bragg peak is over half a perfect crystal's. Glassy ones have 0.15 to 0.4 of it, and some lie between.", "The hybrid's gaps of these glasses can miss those of real films by about 2 eV either way. Silica's is 9.9 eV against a measured 8.9 (Afanas'ev and Stesmans, 2000)."], "percent_of_stacks_with_a_gap": 100.0, "channel_gap_ev": 1.329, "values": {"electron_barrier_ev": 2.071, "hole_barrier_ev": 2.048, "insulator_gap_ev": 5.448, "density_g_cm3": 5.262, "optical_permittivity": 4.525}, "standard_errors_of_sampling": {"electron_barrier_ev": 0.061, "hole_barrier_ev": 0.058, "insulator_gap_ev": 0.046, "density_g_cm3": 0.034, "optical_permittivity": 0.04}, "standard_deviation_between_stacks_ev": 0.164, "with_the_glass_edges_from": {"r2scan": {"electron_barrier_ev": 1.644, "hole_barrier_ev": 1.286}, "hse06": {"electron_barrier_ev": 2.005, "hole_barrier_ev": 1.998}, "dielectric_dependent_pbe0_at_rest": {"electron_barrier_ev": 2.283, "hole_barrier_ev": 2.228}}, "partly_crystallised_but_counted_with_the_rest": {"stacks": "0 of 10", "cells_of_the_glass": "0 of 6"}, "definitions": "The barrier for holes is the channel's valence edge less the insulator's, and that for electrons is the insulator's conduction edge less the channel's. By our own rule, the glass's valence edge passes over one filled level for every 20 anions, which in oxides usually puts it 0.2 to 0.7 eV under the highest, and with nitrogen can put it further. Its conduction edge passes over up to as many empty levels that are spread over fewer than ten atoms.", "run_times": ["r²SCAN and HSE06 on the channel's crystal in our DFT code (8 atoms): 28 s on 16 vCPUs (AMD EPYC).", "melt, quench and vibrations of the glass with PET-MAD, 6 runs (99 atoms): 888 to 1,535 s each on 4 vCPUs (AMD EPYC, Intel Xeon).", "r²SCAN relaxation of the glass in our DFT code, 6 runs (99 atoms): 70 to 394 s each on 16 vCPUs (AMD EPYC, Intel Xeon).", "levels of the glass in our DFT code, once with HSE06 and twice with dielectric-dependent PBE0, 6 runs (99 atoms): 195 to 486 s each on 16 vCPUs (AMD EPYC, Intel Xeon).", "melt and quench of the insulator on the channel with PET-MAD, 10 runs (238 atoms): 1,164 to 1,743 s each on 16 vCPUs (AMD EPYC).", "r²SCAN relaxation of the stack in our DFT code, 10 runs (238 atoms): 223 to 431 s each on 16 vCPUs (AMD EPYC, Intel Xeon)."]}